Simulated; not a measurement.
{"step": "Si–Si + HF → Si–F + H–Si", "site": "one of the stack's own Si–Si bonds", "place": "0.7 Å into the Si₀.₂₅Ge₀.₇₅ from interface 2, relaxed Si₀.₂₅Ge₀.₇₅(001) under SiO₂", "stack": "SiO₂ on relaxed Si₀.₂₅Ge₀.₇₅(001)", "series": ["the reactions of one bond (at Si2–Si7, one of the stack's own Si–Si bonds) in a stack of SiO₂ on relaxed Si₀.₂₅Ge₀.₇₅(001), by the reagent"], "model": "The clean cell has 212 atoms and is 11.2 × 11.2 Å in the plane. It repeats 18 Å of Si₀.₂₅Ge₀.₇₅ and 12 Å of amorphous SiO₂, with no vacuum. In the plane the Si₀.₂₅Ge₀.₇₅ has r²SCAN's lattice constant (a = 5.611 Å). The alloy is ordered, but its atoms that bond to the film's anions are all Si, and those that bear H are Ge. Its band edges are those of a 16-atom cell of another order, which in r²SCAN lay within 0.06 eV (about 10% of the gap) of the mean of six random 64-atom ones. The film is one small, fully bonded network of about 2.2 g/cm³, which stands in for the glass. The channel's atoms with one, two and three bonds to O number 5, 2 and 1 at interface 1, and 4, 3 and 2 at interface 2. The cell has the bonds of a model of SiO₂ on relaxed Si₀.₅Ge₀.₅(001). That is one of 48 networks that were annealed by switching bonds under a model of springs, with four H atoms on chosen sorts of site. The learned potential PET-MAD relaxed the lowest, and r²SCAN chose among eight for a low energy, a clean gap, a small field in the channel and a usual density. The cell was aged until 47 anneals and pushes with PET-MAD proposed nothing that r²SCAN put 0.01 eV lower. r²SCAN then relaxed its atoms and its period. A real interface has many local structures, and this is only one. The alloy's order has two planes of pure Ge and two of half Ge in turn, which a trend with depth will follow.", "method": "Plane-wave PAW DFT in our DFT code, with waves that fade out about a cutoff of 510 eV and end at 561, the one k-point (¼, ¼, ¼) and 0.01 eV of Gaussian smearing. A model of springs sketched routes for this step, with its possible partners and the sides from which they meet. A learned potential followed those, and proposed 2 routes. The meta-GGA r²SCAN took a single point at each one's top, and relaxed the ends of each, with all atoms free in a fixed lattice. It ran a climbing-image nudged elastic band of five inner images on 1 of them. The screened hybrid HSE06 then relaxed that route's ends and band again. The values in the double range-separated hybrid HISS are single points on HSE06's structures. The values in r²SCAN+rVV10 and the GGA RPBE are single points on r²SCAN's structures. The periodic images of each stage's fitted dipole are removed by this study's own model of layered dielectrics. Every functional's start, top and end were solved with a search for lower electronic states. This is one step at one site of one model, and another mechanism can be lower. The energies have no vibrations, tunnelling or temperature.", "known_errors": "Against 10 measured activation energies of H₂'s reaction with dangling bonds and of the H's loss, with zero-point terms, HSE06 was 0.35 eV off on average (16% of their size). That missed our marks, but beat predicting no change between like cases. The others' mean misses were: HISS 0.36 eV (17%), r²SCAN 0.39 eV (18%). At the Si and Ge of a channel, its barriers counted from H₂ in the gas were on average 0.33 eV too low (21%), and its energies to free an H atom 0.48 eV too high (18%). Some of the measured barriers count from H₂ dissolved in the oxide, which could move that first error by 0.1 eV (6%) either way. Those are all in Si, SiGe, SiC or SiO₂, and no other material's, passivant's or step's energy was checked. In 162 cases drawn at random, a wider search from another seed found a top over 0.1 eV lower in r²SCAN for 11, by up to 1.05 eV (65% of its barrier). In 124 cases, VASP's r²SCAN barrier on the same structures differed by 0.01 eV on average (0.9%).", "notes": ["In r²SCAN the program warned that an end may lie above its minimum, which would make the barrier from it too low."], "conventions": "The reaction energy is the end's less the start's. Each is this route's own local minimum, with the reactants or the products side by side, and their lowest form can lie well under it. Atoms keep their numbers in the clean stack, but for added ones and the site's own H, which follow those, and z runs across the layers. Each near atom is given in one periodic image, so a bond may cross the cell's edge. An IAO charge is an atom's charge in our DFT code's intrinsic atomic orbitals.", "bonds_in_HSE06": {"broken": ["Si2–Si7", "F213–H214"], "formed": ["Si2–F213", "Si7–H214"]}, "barrier_eV": {"HSE06": 1.84, "HISS": 1.98, "r²SCAN": 1.64, "r²SCAN+rVV10": 1.64, "RPBE": 1.62}, "reverse_barrier_eV": {"HSE06": 1.78, "HISS": 1.99, "r²SCAN": 1.76, "r²SCAN+rVV10": 1.75, "RPBE": 1.52}, "reaction_energy_eV": {"HSE06": 0.05, "HISS": -0.01, "r²SCAN": -0.12, "r²SCAN+rVV10": -0.12, "RPBE": 0.1}, "eV over the neutral site alone and HF in the gas": {"start": {"HSE06": 0.02, "HISS": -0.03, "r²SCAN": -0.15, "r²SCAN+rVV10": -0.29, "RPBE": 0.34}, "top": {"HSE06": 1.86, "HISS": 1.95, "r²SCAN": 1.5, "r²SCAN+rVV10": 1.34, "RPBE": 1.96}, "end": {"HSE06": 0.07, "HISS": -0.04, "r²SCAN": -0.26, "r²SCAN+rVV10": -0.41, "RPBE": 0.44}}, "agreement_of_the_functionals": {"spread_of_the_barrier": "0.36 eV, or 20% of HSE06's barrier", "all_give_the_reaction_energy_one_sign": false}, "paths": {"HSE06": {"distance_along_it_angstrom": [0.0, 1.64, 2.49, 3.8, 5.12, 6.52, 8.37], "uncorrected_energy_eV": [0.0, 0.01, 0.19, 0.21, 0.53, 1.84, 0.05], "lengths_angstrom": {"Si2–Si7": [2.44, 2.44, 2.44, 2.44, 2.47, 2.82, 3.22], "Si2–F213": [4.26, 3.42, 3.98, 3.61, 3.02, 2.09, 1.66], "Si7–H214": [4.35, 3.58, 3.5, 3.18, 2.37, 1.69, 1.53], "F213–H214": [0.94, 0.95, 0.93, 0.94, 0.93, 1.28, 2.18]}}, "r²SCAN": {"distance_along_it_angstrom": [0.0, 1.4, 2.37, 3.96, 5.53, 6.73, 8.5], "uncorrected_energy_eV": [0.0, 0.01, -0.01, 0.18, 0.55, 1.65, -0.12], "lengths_angstrom": {"Si2–Si7": [2.44, 2.44, 2.44, 2.44, 2.5, 2.83, 3.19], "Si2–F213": [4.33, 3.6, 3.31, 3.62, 2.98, 2.16, 1.67], "Si7–H214": [4.36, 3.72, 3.29, 3.19, 2.26, 1.69, 1.54], "F213–H214": [0.95, 0.95, 0.95, 0.94, 0.94, 1.31, 2.18]}}}, "hydrogen's_vibrations_in_r²SCAN": {"moving_atoms_with_all_others_held": ["H214"], "harmonic_modes_per_cm": {"start": [615, 790, 3410], "top": ["822i", 802, 1342], "end": [712, 1091, 1766]}, "zero_point_energy_to_add_eV": {"barrier": {"H": -0.166, "D": -0.117}, "reverse_barrier": {"H": -0.088, "D": -0.063}, "reaction_energy": {"H": -0.077, "D": -0.055}}}, "rates": {"about": "Estimates as (kT/h) exp(−barrier/kT), with any zero-point term above, and with no entropy or tunnelling. They are for atoms that already lie as at that end, so the supply of a reactant isn't in them. A barrier under 0.15 eV has none, nor has a path with no top between its ends, or an end that is held or that lies over a dip. The isotope ratio is from the harmonic partition functions of the modes above. An error of 0.1 eV is a factor of 18 at 125 °C, and of 6 at 400 °C.", "forward at 125 °C": {"log10_per_second": {"HSE06": -8.3, "HISS": -10.0, "r²SCAN": -5.7, "r²SCAN+rVV10": -5.7, "RPBE": -5.5}, "spread_in_decades": 4.5, "rate_over_that_with_D_for_every_moving_H": 4.5}, "forward at 400 °C": {"log10_per_second": {"HSE06": 0.6, "HISS": -0.4, "r²SCAN": 2.1, "r²SCAN+rVV10": 2.1, "RPBE": 2.3}, "spread_in_decades": 2.7, "rate_over_that_with_D_for_every_moving_H": 2.6}, "reverse at 125 °C": {"log10_per_second": {"HSE06": -8.5, "HISS": -11.2, "r²SCAN": -8.2, "r²SCAN+rVV10": -8.1, "RPBE": -5.2}, "spread_in_decades": 6.0, "rate_over_that_with_D_for_every_moving_H": 2.2}, "reverse at 400 °C": {"log10_per_second": {"HSE06": 0.5, "HISS": -1.1, "r²SCAN": 0.6, "r²SCAN+rVV10": 0.7, "RPBE": 2.4}, "spread_in_decades": 3.5, "rate_over_that_with_D_for_every_moving_H": 1.7}}, "electrons_in_HSE06": {"gap of Si₀.₂₅Ge₀.₇₅, eV": 0.83, "start": {"iao_charges": {"F213": -0.52, "H214": 0.46, "Si2": 0.56, "Si7": 0.5}}, "top": {"iao_charges": {"F213": -0.57, "H214": 0.16, "Si2": 0.83, "Si7": 0.55}}, "end": {"iao_charges": {"F213": -0.56, "H214": -0.18, "Si2": 1.09, "Si7": 0.73}}}, "ends_in_HSE06": {"start": [{"atom": "F213", "bonds_angstrom": {"H214": 0.942}}, {"atom": "H214", "bonds_angstrom": {"F213": 0.942}}, {"atom": "Si2", "bonds_angstrom": {"O168": 1.663, "Ge13": 2.409, "Ge12": 2.43, "Si7": 2.439}, "bond_angles_degrees": [102.5, 108.4, 110.2, 110.5, 111.4, 113.3]}, {"atom": "Si7", "bonds_angstrom": {"O180": 1.684, "Si15": 2.358, "Ge16": 2.364, "Si2": 2.439}, "bond_angles_degrees": [100.5, 105.3, 105.9, 106.8, 111.6, 126.5]}], "end": [{"atom": "F213", "bonds_angstrom": {"Si2": 1.659}}, {"atom": "H214", "bonds_angstrom": {"Si7": 1.529}}, {"atom": "Si2", "bonds_angstrom": {"O168": 1.642, "F213": 1.659, "Ge12": 2.395, "Ge13": 2.511}, "bond_angles_degrees": [86.1, 94.9, 98.8, 108.4, 132.7, 142.9]}, {"atom": "Si7", "bonds_angstrom": {"H214": 1.529, "O180": 1.66, "Ge16": 2.312, "Si15": 2.356}, "bond_angles_degrees": [90.3, 101.9, 103.5, 108.7, 113.4, 130.1]}]}, "near_atoms_in_HSE06_angstrom": {"start": {"H214": [-1.7, 0.25, -2.53], "F213": [-2.48, 0.77, -2.44], "Si7": [1.45, -0.09, 0.45], "Si2": [-0.44, -1.63, 0.43], "Si15": [0.65, 1.9, 1.43], "O180": [2.21, -0.24, -1.04], "O168": [-0.78, -2.04, -1.15], "O111": [0.15, 2.82, 0.16], "Ge12": [-2.34, -0.65, 1.59], "O194": [-0.29, -0.36, -3.06], "Ge20": [-0.94, 0.79, 2.99], "Si138": [-0.04, -1.92, -2.58], "H109": [-2.61, 2.04, -0.19], "Si126": [2.78, -1.63, -1.71], "O161": [1.51, -2.3, -2.46], "Ge3": [-3.6, 0.96, 0.24], "Ge13": [0.42, -3.54, 1.62], "Ge16": [3.07, -0.73, 2.05], "O157": [3.37, -2.58, -0.53], "Ge21": [1.76, -2.29, 3.29], "O210": [-0.06, 2.09, -3.95], "Si125": [-0.06, 0.54, -4.41], "Ge31": [0.33, -0.73, 4.49], "Si6": [4.4, -1.97, 0.61], "Si108": [-5.11, 0.02, -1.26], "O177": [-2.38, 3.43, -3.48], "O211": [-4.72, -1.02, -2.45], "O163": [5.3, -0.87, -0.17], "O149": [-1.31, 0.31, -5.41], "O200": [-4.64, 3.18, -2.13]}, "top, those over 0.1 Å from the start": {"H214": [0.0, 0.0, 0.0], "F213": [-1.08, 0.19, -0.66], "Si7": [1.63, 0.01, 0.45], "Si2": [-0.66, -1.62, 0.3], "Si15": [0.73, 1.96, 1.45], "O180": [2.33, -0.24, -1.05], "O168": [-0.73, -2.28, -1.2], "O194": [-0.27, -0.49, -3.11], "Si138": [-0.01, -2.01, -2.62], "Ge13": [0.4, -3.45, 1.56], "O177": [-2.39, 3.33, -3.4]}, "end, those over 0.1 Å from the start": {"H214": [0.91, -1.04, 0.8], "F213": [-0.64, -0.11, -0.41], "Si7": [1.86, 0.12, 0.53], "Si2": [-0.82, -1.63, 0.22], "O180": [2.37, -0.15, -1.03], "O168": [-0.88, -2.38, -1.24], "Ge12": [-2.51, -0.68, 1.63], "O194": [-0.39, -0.49, -3.07], "Si138": [-0.09, -2.01, -2.61], "H109": [-2.56, 1.99, -0.25], "O161": [1.49, -2.24, -2.36], "Ge13": [0.38, -3.42, 1.52], "Ge16": [3.34, -0.68, 2.12], "Ge21": [1.79, -2.21, 3.19], "O210": [-0.12, 2.01, -3.89], "Si125": [-0.16, 0.46, -4.35], "O177": [-2.4, 3.35, -3.4], "O211": [-4.7, -0.93, -2.55], "O163": [5.41, -0.96, -0.24]}}, "run_times": ["r²SCAN relaxation in our DFT code (212 atoms): 55 s on 16 vCPUs (AMD EPYC).", "r²SCAN single point with a search for lower states in our DFT code, 4 runs (212 to 214 atoms): 140 to 327 s each on 16 vCPUs (AMD EPYC, Intel Xeon, Intel Xeon 6975P-C).", "sketches of the reaction's routes from a model of springs: 4 s on 2 vCPUs (AMD EPYC).", "searches for saddles and their ends with a learned potential, and not DFT (214 atoms): 22 s on one shared H100.", "r²SCAN single point in our DFT code, 2 runs (214 atoms): 90 to 105 s each on 16 vCPUs (Intel Xeon 6975P-C).", "r²SCAN relaxation of a reaction's end in our DFT code, 4 runs (214 atoms): 94 to 285 s each on 16 vCPUs (AMD EPYC, Intel Xeon).", "r²SCAN elastic band in our DFT code (214 atoms): 1,262 s on 16 vCPUs (AMD EPYC).", "HSE06 relaxation in our DFT code (212 atoms): 328 s on 16 vCPUs (AMD EPYC).", "HSE06 single point with a search for lower states in our DFT code (212 atoms): 38 s on one H200.", "HSE06 relaxation of a reaction's end in our DFT code, 2 runs (214 atoms): 352 to 446 s each on 16 vCPUs (AMD EPYC, Intel Xeon).", "HSE06 elastic band in our DFT code (214 atoms): 2,518 s on 32 vCPUs (AMD EPYC).", "HSE06 single point with a search for lower states in our DFT code, 3 runs (214 atoms): 614 to 1,730 s each on 32 vCPUs (AMD EPYC, Intel Xeon).", "HISS single point with a search for lower states in our DFT code, 3 runs (214 atoms): 743 to 991 s each on 32 vCPUs (AMD EPYC).", "HISS single point with a search for lower states in our DFT code (212 atoms): 64 s on one H100.", "RPBE single point with a search for lower states in our DFT code, 4 runs (212 to 214 atoms): 89 to 188 s each on 16 vCPUs (AMD EPYC, Intel Xeon).", "r²SCAN+rVV10 single point with a search for lower states in our DFT code, 4 runs (212 to 214 atoms): 110 to 306 s each on 16 vCPUs (AMD EPYC).", "r²SCAN displacements of hydrogen in our DFT code, 3 runs (214 atoms): 234 to 499 s each on 16 vCPUs (AMD EPYC, Intel Xeon)."]}